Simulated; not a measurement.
{"formula": "Ca4NiO6", "space_group": "R-3c", "property": "point defect", "of": {"defect": "La on Ca's site", "site": ["Ca", "18e", 0.3714, 0, 0.25]}, "method": {"name": "r²SCAN supercell at one k-point, searched from several starting structures in PBEsol, relaxed in VASP, given its energies by single points in our DFT code, corrected for its size, and set against HSE06's band edges", "program": "VASP 6.6.1 for the supercells' structures, with our DFT code for their energies, our DFT code for the band edges and the permittivity, and pydefect 0.10.1 for the correction", "known_error": "Twenty donors' levels were 0.15 eV from measured ones on average, but the seven deeper than 0.1 eV were 0.4 off and the worst 1.4; formation energies were 0.5 eV off for Schottky and Frenkel pairs, nearly all in halides, and a like calculation of neutral oxygen vacancies was 0.8 eV off. All those tests but the oxygen vacancies' had VASP's energies for the supercells, and not our DFT code's. The cells weren't relaxed again in our DFT code, which would usually change the energies only slightly. A capture's relaxation and emission peak are more sensitive to that."}, "notes": ["Charges from +1 to −1 were calculated, in a supercell of 88 atoms whose images lie 11.1 Å apart. There, at one mean-value k-point, away from Γ, VASP relaxed eleven defect structures with PBEsol, and then, with r²SCAN, the best at each charge that the defect held. A relaxation stops, often at its first step in the second functional, once it is predicted to gain under 4 meV more in the first or 8 meV in the second, and that gain is counted. One that runs out of steps may have up to 50 meV left. The size correction (after Kumagai and Oba) uses a static permittivity of 15.2 to 16.2 by axis. Of two sites it is on the one that is lowest at a charge of +1, by 1.13 eV in PBEsol. Its other charges were started only there, and on another site its levels may differ.", "Only the nearest neighbours are listed, so longer bonds may be left out. The host's Ni may turn high-spin beside a defect, which wasn't sought, so lower states may have been missed. In such a compound of Ni, HSE06's gap may be too wide as well as too narrow, and the levels' depths err with it. The edges' error also passes into the formation energies of charged states, and of those with a shallow or localised carrier.", "The remaining notes are on the crystal's structure and ground state.", "The gap in r²SCAN is typically 20 to 30% too narrow, by our tests."], "caution": "Some of these results are doubtful; see the notes after them.", "structure": {"cell": {"a": 9.093, "c": 11.075}, "sites": [["Ca", "6a", 0, 0, 0.25], ["Ca", "18e", 0.3714, 0, 0.25], ["Ni", "6b", 0, 0, 0], ["O", "36f", 0.0296, 0.1846, 0.4006]], "relaxed_in": "r²SCAN", "starting_structure": "a guess, made by putting other elements into another crystal's structure, and relaxing or resizing it with learned potentials"}, "values": {"host_band_gap_eV": 3.04, "stable_charges": [1, 0], "further_charges_may_be_stable": true, "transition_levels": [{"charges": "+1/0", "above_valence_band_eV": 2.1, "below_conduction_band_eV": 0.94, "kind": "electron localised at the defect"}], "formation_energy_with_fermi_level_at_valence_band_top_eV": {"+1": -1.21, "0": 0.89}, "formation_energy_with_fermi_level_in_mid_gap_eV": 0.31, "growth_for_these_energies": {"chemical_potentials_from_elements_at_0_K_eV": {"La": -8.4, "Ca": -5.68}, "in_equilibrium_with": ["solid CaO from the Materials Project", "solid Ca₃Ni₂O₆ (structure by analogy)", "solid LaNiO₃ from the Materials Project"]}, "unpaired_electrons": {"+1": 0, "0": 1}, "capture_of_a_carrier": {"charge_before": 0, "captures": "hole", "zero_phonon_line_eV": 2.1, "relaxation_energy_eV": 0.73, "mean_phonon_energy_meV": 55, "huang_rhys_factor": 13.1, "classical_barrier_to_nonradiative_capture_eV": 0.65, "emission_peak_if_radiative_eV": 1.37, "emission_width_at_300_K_eV": 0.53}}, "ground_state": {"method": "r²SCAN", "program": "our DFT code", "energy_above_hull_meV_per_atom": 0, "magnetic_order": "none"}, "notes_on_the_results": {"notes": ["Aligned by the mean electrostatic potential, HSE06's valence-band top lies 0.81 eV below r²SCAN's, and its conduction-band bottom 0.51 eV above r²SCAN's, whose gap is 1.72 eV with the supercell's settings. Unless it is said below, a deep level stays put while those edges move, so its depth changes by that edge's shift.", "The formation energies and levels are from single points in our DFT code with r²SCAN, at the same k-point, on the structures that VASP relaxed: the perfect cell's and the defect's at charges of +1 and 0, and also as the trapped electron distorts it. The elements' energies are our DFT code's too, as the chemical potentials are. The structures, the spins, the orbitals that decide which states count and the relaxation that follows a capture are VASP's. So are r²SCAN's own gap and band edges above, and the energy by which the perfect crystal traps a carrier, which therefore compares only roughly with the energies here.", "At the level (+1/0) the electron is localised on a single Ni (one with 6 O neighbours). Its energy is taken from the orbital that it fills, in the distorted cell with that orbital empty, since r²SCAN would spread it out, and moves with the conduction-band bottom from r²SCAN to HSE06. It isn't known whether the defect can turn negative, since no starting structure put a second electron into the first one's distortion.", "At a charge of +1, it has 8 O at 2.45 to 2.58 Å, where Ca had 8 O at 2.41 to 2.57 Å. At a charge of 0 the defect has the localised electron. 52% of its orbital is on one Ni, with 28% in all on two O nearby. The Ni's 6 bonds to O, of 1.90 to 1.92 Å, lengthen by between 0.01 and 0.17 Å.", "By these energies the crystal can't form from O₂ at 1000 K and 1 bar (−1.10 eV for O), so the growth that needs the least of that gas is taken, whether or not it is the best.", "At a charge of 0 the defect can capture a hole from the valence-band top, which frees 2.10 eV. The atoms then move, by 1.3 amu^½ Å in mass-weighted distance, and give 0.73 eV to phonons, so the emission peaks at 1.37 eV. Of that relaxation, 0.23 eV is the correction for the cell's size, mostly for the ions' polarisation beyond it. The motion and its forces are only those within the cell. By the forces that set off that motion, the phonons' mean energy is 55 meV, and so the Huang–Rhys factor is 13. That makes the band 0.47 eV wide at half its height in the cold, and 0.53 eV at 300 K. The two states' parabolas cross 0.65 eV up, which is the classical barrier to capture without light. Any error in HSE06's gap passes into these energies. Stiff modes rule the phonons' mean energy, so the Huang–Rhys factor is a lower bound. The hole is taken from its band's edge, though by this method it first traps itself in this crystal, by perhaps 0.27 eV, which would lower the zero-phonon line by as much. In our tests in GaN, this method's emission peaks were 0.15 to 0.9 eV too low.", "Where La has a partly filled d or f shell, its levels are less sure, since r²SCAN misplaces such a shell. At a charge of −1 the extra electrons spread widely from each of the search's usual starting structures that settled in PBEsol, whose conduction band lies too low. So four distorted starting structures were relaxed again at a k-point where that band lies 0.12 eV higher. None gave a settled structure with those electrons localised in the gap. A DX centre isn't ruled out.", "By this method an electron also traps itself in the perfect crystal, by 0.56 eV, so no more than the rest of its depth binds it to the defect.", "With the Fermi level less than 1.21 eV above the valence-band top its energy is below zero, so it would form until it had pushed the Fermi level back."]}, "run_times": {"this_property": ["Our DFT code, r²SCAN single point (22 atoms, 32 k-points): 10 s on 4 vCPUs (Intel Xeon).", "Our DFT code, HSE06 single point (22 atoms, 32 k-points): 48 s on 16 vCPUs (Intel Xeon).", "Our DFT code, r²SCAN single point with band energies (22 atoms, 108 k-points, bands at 4 k-points): 24 s on 4 vCPUs (Intel Xeon).", "Our DFT code, r²SCAN DFPT Γ-point phonons, permittivity and Born charges with their ground state (22 atoms, 54 k-points, further k-points of its own for the field's response): 97 s on 16 vCPUs (Intel Xeon).", "pydefect, finite-size charge corrections, 15 runs: 2 to 4 s each on 4 vCPUs, summing to 36 s.", "Our DFT code, r²SCAN single point, 4 runs (88 atoms, 1 k-point): from 34 s (charged cell) to 2.1 min (spin-polarised) on 4 vCPUs (Intel Xeon), summing to 4.7 min.", "Our DFT code, r²SCAN single point with band energies (22 atoms, 108 k-points, bands at 14 k-points): 25 s on 4 vCPUs (Intel Xeon).", "Its runs, timed or not, include those on the perfect crystal, and any on an element, but not those behind its hull of competing phases."]}}